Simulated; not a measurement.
{"formula": "Cu2MnIn", "space_group": "Fm-3m", "property": "relaxed structure and ground state", "method": {"name": "PBE0", "program": "dft", "in_general": "The crystal is relaxed with density functional theory in a plane-wave PAW code, using PBE0, a hybrid functional with a quarter of exact exchange, with spin. DFT starts from a learned potential's guess (PET-MAD or PET-OMat) where that lies near the starting structure, and from the starting structure too where the guess goes far. A few collinear magnetic orders are tried wherever a moment survives, and the relaxation keeps the starting symmetry unless such an order lowers it. All this is at 0 K, for perfectly ordered crystals, without zero-point energy, spin–orbit coupling, a Hubbard U or long-range dispersion forces. Here r²SCAN relaxes each crystal first and searches its magnetic orders. PBE0 then relaxes it again on a coarser k-mesh, and its energy is corrected to the usual mesh by the change that r²SCAN shows between the two. In HSE06, where we tested it, that leaves an error of about 2 meV per atom in an insulator, and up to 20 in a metal. Where both functionals give a crystal no moments and a gap of over 0.15 eV, and r²SCAN shows that the coarser mesh displaces its structure, that is corrected in the same way.", "caveats": ["In a magnetic alloy or element, PBE0 has several states of the d orbitals, and one of lower symmetry may lie below this one. In our tests in HSE06 one did in four of eight such metals, by 0.04 to 0.21 eV per atom. Opposed spins can themselves lower the symmetry and reach such a state, so the difference between the two orders may be off by as much."]}, "notes": ["In a magnetic alloy or element, PBE0 has several states of the d orbitals, and one of lower symmetry may lie below this one. In our tests in HSE06 one did in four of eight such metals, by 0.04 to 0.21 eV per atom. Opposed spins can themselves lower the symmetry and reach such a state, so the difference between the two orders may be off by as much.", "PBE0 began from r²SCAN's result, and ran on a coarser k-mesh. Its energy is corrected to the usual mesh by the change that r²SCAN shows between the two, which in a metal leaves it uncertain by 5 to 20 meV per atom."], "values": {"volume_Å3_per_atom": 15.35, "density_g_per_cm3": 8.03, "formation_energy_eV_per_atom": -0.127, "band_gap_eV": 0.0, "magnetic_order": "ferromagnetic", "net_spin_moment_μB_per_formula_unit": 4.22, "largest_atomic_spin_moment_μB": 4.29}, "structure": {"cell": {"a": 6.262}, "sites": [["Cu", "8c", 0.25, 0.25, 0.25], ["Mn", "4a", 0, 0, 0], ["In", "4b", 0.5, 0.5, 0.5]], "relaxed_in": "PBE0", "starting_structure": "a measured one from the Crystallography Open Database", "before_relaxation": {"space_group": "Fm-3m", "cell": {"a": 6.187}, "sites": [["Cu", "8c", 0.25, 0.25, 0.25], ["Mn", "4a", 0, 0, 0], ["In", "4b", 0.5, 0.5, 0.5]]}}, "measured": ["Measured at an unlisted temperature: a = 6.187 Å (Physica Status Solidi, Sectio A: Applied Research 3, 959, 1970; COD 1524976). The relaxed volume is 3.7% larger."], "notes_on_the_results": {"notes": ["Relaxed Cu₂MnIn: space group Fm-3m, 4 atoms in the primitive cell, 15.35 Å³ per atom, 8.03 g/cm³", "Neighbours: Cu has 4 Mn at 2.71 Å, 4 In at 2.71 Å and 6 Cu at 3.13 Å. Mn has 8 Cu at 2.71 Å and 6 In at 3.13 Å. In has 8 Cu at 2.71 Å and 6 Mn at 3.13 Å.", "Formation energy: −0.127 eV per atom, from fcc Cu (space group Fm-3m), antiferromagnetic δ-Mn (space group Im-3m, not its usual form) and tetragonal In (space group I4/mmm).", "Magnetism: ferromagnetic, with a net moment of 4.22 μB per formula unit (μ₀M = 0.802 T). The moments within atomic spheres, whose radii are about 0.4 of each atom's shortest bond and so grow with it, are Mn 4.29, In −0.07 μB. r²SCAN searched the magnetic orders from five collinear starts, and its best with opposed spins was then relaxed in PBE0 too. In PBE0 that lies 28 meV per Mn above parallel spins, give or take 80 on these k-meshes, which is too little to rank them. In r²SCAN itself, the best order with opposed spins lies 54 meV per Mn above parallel spins.", "r²SCAN had relaxed the crystal to 14.69 Å³ per atom.", "Band gap (PBE0): none, so it is a metal."]}, "run_times": {"this_calculation": ["r²SCAN single point, 11 runs (spin-polarised): from 4 s (4 atoms, 432 k-points) to 19 s (8 atoms, 720 k-points) on 4 vCPUs (AMD EPYC), summing to 2.0 min.", "r²SCAN relaxation (4 atoms, 9×9×9 k-mesh, spin-polarised, 5 steps): 9 s on 4 vCPUs (AMD EPYC).", "r²SCAN relaxation, 2 runs (spin-polarised): 7 s (4 atoms, 15×15×15 k-mesh, 2 steps) and 8 s (8 atoms, 360 k-points, 5 steps) on 16 vCPUs (Intel Xeon).", "PBE0 single point, 4 runs (spin-polarised): from 65 s (4 atoms, 432 k-points) to 5.6 min (8 atoms, 216 k-points) on 16 vCPUs, summing to 11 min.", "PBE0 relaxation, 2 runs (spin-polarised): 2.5 min (4 atoms, 432 k-points, 3 steps) and 9.0 min (8 atoms, 216 k-points, 4 steps) on 16 vCPUs.", "Together these used 6.3 vCPU-hours."]}}